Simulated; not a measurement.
{"formula": "C10H10ClNO3", "space_group": "P2_1", "property": "Bader charges", "method": {"name": "r²SCAN+rVV10, with Bader's analysis of the density", "program": "our DFT code", "known_error": "In our tests on over 100 crystals, our DFT code's and VASP's mean charges of an element differed by 0.01 e in the median, and by about 0.3 e at most, in perchlorates, where our DFT code's match a calculation with all the electrons."}, "notes": ["Sites are numbered by element in the order of the structure's list, and are given only where an element's atoms differ by 0.05 e or more.", "A Bader charge is not an oxidation state: in a salt it's usually smaller, and in an alloy it also counts how the atoms share the space.", "Our own script averages the atoms' charges, and gives any maximum of the density on a bond between two like atoms of a non-metal or metalloid to those atoms.", "The remaining notes are on the crystal's structure and ground state.", "In a crystal of molecules, the gap in r²SCAN+rVV10 was typically 35 to 45% narrower than by G₀W₀ in our tests."], "values": {"mean_charges_e": {"C": 0.39, "H": 0.13, "O": -1.2, "N": -1.32, "Cl": -0.25}, "charges_of_unlike_sites_e": {"C1": -0.01, "C2": 0.55, "C3": 0.38, "C4": 0.0, "C5": 2.15, "C6": 0.37, "C7": 0.0, "C8": 0.43, "C9": 0.02, "C10": 0.0, "H1": 0.03, "H2": 0.03, "H3": 0.12, "H4": 0.07, "H5": 0.63, "H6": 0.08, "H7": 0.1, "H8": 0.04, "H9": 0.08, "H10": 0.09, "O1": -1.28, "O2": -1.18, "O3": -1.13}, "mean_basin_volumes_Å3": {"C": 8.9, "H": 5.7, "O": 15.4, "N": 10.7, "Cl": 30.7}}, "structure": {"cell": {"a": 5.64, "b": 7.976, "c": 10.364, "beta": 89.81}, "sites": [["C", "2a", -0.0031, -0.0058, 0.4316], ["C", "2a", 0.0676, 0.2817, 0.8528], ["C", "2a", 0.0562, 0.0791, 0.3185], ["C", "2a", 0.1467, 0, 0.5375], ["C", "2a", 0.1632, 0.7174, 0.8536], ["C", "2a", 0.2327, 0.4303, 0.8299], ["C", "2a", 0.2699, 0.1666, 0.3098], ["C", "2a", 0.3419, 0.4983, 0.9549], ["C", "2a", 0.3573, 0.0895, 0.5282], ["C", "2a", 0.4212, 0.1718, 0.4151], ["H", "2a", -0.0248, 0.7209, 0.239], ["H", "2a", 0.0983, 0.8298, 0.1055], ["H", "2a", 0.0975, 0.9387, 0.627], ["H", "2a", 0.1689, 0.426, 0.5612], ["H", "2a", 0.1635, 0.0556, 0.9025], ["H", "2a", 0.2425, 0.458, 0.0399], ["H", "2a", 0.316, 0.2305, 0.221], ["H", "2a", 0.3716, 0.3978, 0.7603], ["H", "2a", 0.413, 0.7397, 0.59], ["H", "2a", 0.4718, 0.968, 0.0345], ["O", "2a", 0.0975, 0.8611, 0.8334], ["O", "2a", 0.1766, 0.1682, 0.9387], ["O", "2a", 0.3216, 0.6791, 0.9447], ["N", "2a", 0.1008, 0.5778, 0.7868], ["Cl", "2a", 0.4555, 0.6005, 0.3388]], "relaxed_in": "r²SCAN+rVV10", "starting_structure": "a measured one from the Crystallography Open Database"}, "ground_state": {"method": "r²SCAN+rVV10", "program": "our DFT code", "energy_above_hull_meV_per_atom": 261, "magnetic_order": "none"}, "notes_on_the_results": {"notes": ["The remaining notes are on the crystal's structure and ground state.", "Its volume ends 8% smaller than in the measured structure from which it began. The calculation leaves out thermal and zero-point expansion."]}, "run_times": {"this_property": ["Our DFT code, r²SCAN+rVV10 single point with Bader charges (50 atoms, 90 k-points): 30 s on 16 vCPUs (AMD EPYC)."]}}